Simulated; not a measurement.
{"title": "Si dissolved in Os", "series": ["Guests in Os, on the host's site", "Si in elemental metals, on the host's site"], "method": "Plane-wave PAW DFT in our DFT code, in a neutral periodic cell of the ideal crystal, of fixed size, at 0 K, with no zero-point energy or spin–orbit coupling. The learned potential PET-OMat-S 1.0 proposed starting structures, and gives none of the values. r²SCAN relaxed them with quicker settings: a 3×3×2 k-mesh, a smearing of 0.2 eV, coarser grids, larger cores for a host's late metals, and plane waves that fade out around 390 eV. r²SCAN's energies are single points at those structures, on a 6×6×5 mesh (interpolated from a coarser one) with that cutoff at 570 eV and a search for lower electronic and magnetic states, and are extrapolated from a smearing of 0.1 eV to none. PBEsol, RPBE and optB86b-vdW gave single points on the coarse mesh, with spin only where r²SCAN has moments and with those structures stretched to each one's own lattice, and take r²SCAN's correction for the mesh.", "definitions": "A solution energy is that of putting one guest atom in the crystal, and is positive where that costs energy. The guest comes from diamond-cubic Si. A removed host atom joins the host. A relaxation volume is by how much the defect would swell the crystal at a fixed shape (which the bulk modulus also assumes), from the cell's pressure. The strain energy is roughly what that swelling would take off the solution energy, and hasn't been taken off. A route's highest saddle includes the making of any vacancy, and so is its activation energy in equilibrium, along its easiest direction. Routes and sites that aren't listed aren't compared, and may be lower.", "known_errors": "These solution energies haven't been checked against measurements. In metals, solutes' activation energies by vacancies were on average 6% off the measured ones, and their differences 74%. That misses our mark for the differences. In tests, a final mesh 1.6 times as dense moved 9 solution energies by 0.03 eV on average (0.9% of their size, and 0.06 eV at most). Cells of twice the size moved 15 solution energies by 0.05 eV on average (1.4% of their size, and 0.19 eV at most). VASP in our DFT code's place moved 9 solution energies by 0.01 eV on average (0.3% of their size, and 0.03 eV at most).", "host": {"name": "Os", "structure": "hexagonal close-packed", "space_group": "P6_3/mmc (194)", "r²SCAN lattice constants, Å": [2.738, 2.738, 4.318], "r²SCAN bulk modulus, GPa": 427, "supercell": "96 sites, at least 10.95 Å from their images"}, "sites": {"on the Os site": {"solution energy, eV": {"r²SCAN": 0.54, "PBEsol": 0.39, "RPBE": 0.52, "optB86b-vdW": 0.59}, "agreement": "r²SCAN, PBEsol, RPBE and optB86b-vdW put it from 0.39 to 0.59 eV, a spread of 37% of r²SCAN's value.", "in r²SCAN": {"guest's nearest atoms' distances, Å": {"Os": [2.68, 2.68, 2.68, 2.68, 2.68, 2.68, 2.75, 2.75, 2.75, 2.75, 2.75, 2.75]}, "guest's Bader charge, e": 0.63, "guest's Bader volume, Å³": 10.6, "guest's moment, μB": 0.0, "relaxation volume, Å³": -1.1, "those distances in the perfect crystal, Å": {"Os": [2.68, 2.68, 2.68, 2.68, 2.68, 2.68, 2.74, 2.74, 2.74, 2.74, 2.74, 2.74]}, "guest's distance from the site, Å": 0.0, "largest move of a host atom, Å": 0.02, "strain energy of the fixed cell, eV": 0.0, "atoms around the guest (x y z from it, Å)": "Os 1.36 -0.79 2.16; Os 1.36 -0.79 -2.16; Os 0.00 1.58 -2.16; Os -1.36 -0.79 2.16; Os -1.37 -0.79 -2.16; Os 0.00 1.58 2.16; Os -1.39 2.38 0.00; Os 1.39 2.38 0.00; Os -2.75 0.01 0.00; Os -1.37 -2.39 0.00; Os 2.75 0.01 0.00; Os 1.37 -2.39 0.00"}}}, "compared": {"each route's highest saddle over the guest on its lowest site, eV": {"by vacancies": {"r²SCAN": 5.35, "PBEsol": 5.61, "RPBE": 4.99, "optB86b-vdW": 5.29}}}, "run_times": ["r²SCAN relaxation of the perfect supercell, in our DFT code (96 atoms): 90 s on 16 vCPUs (AMD EPYC).", "r²SCAN single points at the full cutoff, on the fine mesh with a search for lower electronic states, and on the coarse mesh, in our DFT code, 2 runs (96 atoms): 1,762 to 2,287 s each on 16 vCPUs (AMD EPYC, Intel Xeon).", "single points in PBEsol, RPBE, optB86b-vdW, in our DFT code, 2 runs (96 atoms): 238 to 519 s each on 8 vCPUs (AMD EPYC, Intel Xeon).", "relaxations of a reference crystal or molecule in each functional, in our DFT code, 4 runs (2 to 8 atoms): 11 to 31 s each on 8 vCPUs (AMD EPYC).", "a search for single sites' forms with the learned potential PET-OMat-S 1.0, which only proposes structures (96 atoms): 58 s on 4 vCPUs (AMD EPYC).", "r²SCAN relaxations of one site, in our DFT code (96 atoms): 220 s on 8 vCPUs (Intel Xeon)."]}